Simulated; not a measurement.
{"material": "amorphous Si₀.₆Al₀.₄O₀.₄N₀.₉₃ on 4H-SiC", "family": "amorphous insulators on GaN and silicon carbide", "design": {"channel": "4H-SiC", "host": "Si", "guest": "Al", "share": 0.4, "nitrogen": 0.7}, "what": "one cell of amorphous Si₀.₆Al₀.₄O₀.₄N₀.₉₃", "formula": "Al23N53O23Si34", "method": "Quenched from the melt with the learned potential PET-MAD, which also gave the vibrations, and relaxed with its cell in r²SCAN (our DFT code). The gap with vibrations is from one snapshot, so its difference from the gap at rest is noisy. A gap is at Γ. It passes over one filled level for every 20 anions, and up to as many empty ones that are spread over fewer than ten atoms. The optical permittivity is from r²SCAN in VASP.", "check_against_measurements": {"summary": "Barriers for holes were compared with 18 photoemission values from three groups, mostly of simple oxides on GaN. A change of insulator within one group's values was 0.63 eV off, against 1.03 eV for predicting no change, but among the metal oxides alone it was hardly better than predicting no change. Barriers for electrons failed the same check (1.6 eV off, no better than no change), and oxynitrides, the interface's own dipole and the other properties are unchecked.", "properties": {"barrier for holes": {"bar": "missed, with an error in a change of 0.63 eV, where 0.5 was allowed and predicting no change gives 1.03", "least_change_taken_as_resolved": "0.65 eV"}}, "failed": {"barrier for electrons": "an error in a change of 1.63 eV, against a bar of 0.50 and 1.60 for predicting no change"}}, "known_limit": "Against 12 measured cases on GaN and SiC, ten of this method's conduction edges were within about 0.8 eV, as often high as low. MgO's was about 3 eV too low, and that of an oxide of Al and Ti 1.5 eV too high. So a change in the barrier for electrons between insulators was no better than predicting none.", "caveats": ["By our own rule, a cell is partly crystallised if its cations' strongest Bragg peak is over half a perfect crystal's. Glassy ones have 0.15 to 0.4 of it, and some lie between.", "The hybrid's gaps of these glasses can miss those of real films by about 2 eV either way. Silica's is 9.9 eV against a measured 8.9 (Afanas'ev and Stesmans, 2000), and MgO's barriers on GaN are 2.3 eV for holes and 0.1 for electrons, against a measured 1.2 and 2.8 (Supardan and colleagues, 2019)."], "quench_ps": 13.8, "partly_crystallised": false, "density_g_cm3": 2.798, "optical_permittivity_zz": 3.479, "gap_ev": {"r2scan": 3.631, "hse06": 4.543, "dielectric_dependent_pbe0": 5.612, "dielectric_dependent_pbe0_with_vibrations": 5.54}, "cations": {"Al": {"anions_around": 4.174, "median_bond_angstrom": 1.867}, "Si": {"anions_around": 3.941, "median_bond_angstrom": 1.725}}, "largest_force_left_ev_angstrom": 0.025, "structure_from_learned_potential": {"lattice_angstrom": [[11.699, 0.0, 0.0], [0.0, 11.699, 0.0], [0.0, 0.0, 11.699]], "sites_fractional": [["Si", 0.4393, 0.9416, 0.2175], ["Si", 0.9288, 0.6537, 0.8631], ["Si", 0.3, 0.2582, 0.4463], ["Si", 0.1246, 0.8953, 0.2011], ["N", 0.7027, 0.7257, 0.1275], ["Al", 0.182, 0.4755, 0.3396], ["N", 0.0016, 0.9591, 0.241], ["Al", 0.1587, 0.0871, 0.5808], ["N", 0.3498, 0.3806, 0.6461], ["Si", 0.5836, 0.6712, 0.492], ["O", 0.3229, 0.1871, 0.3277], ["Al", 0.6868, 0.262, 0.9353], ["O", 0.0338, 0.7478, 0.5128], ["O", 0.4837, 0.3062, 0.2113], ["Si", 0.1539, 0.9319, 0.8076], ["O", 0.0056, 0.3632, 0.0389], ["Al", 0.484, 0.3879, 0.5625], ["N", 0.4045, 0.9462, 0.6311], ["N", 0.5502, 0.7969, 0.9084], ["N", 0.9199, 0.6483, 0.3249], ["Al", 0.9125, 0.5128, 0.2365], ["Al", 0.7234, 0.2652, 0.6778], ["N", 0.8958, 0.8647, 0.0612], ["Si", 0.3461, 0.9972, 0.7515], ["N", 0.7639, 0.0309, 0.2117], ["N", 0.4249, 0.5088, 0.8196], ["Al", 0.2639, 0.9745, 0.0283], ["O", 0.7852, 0.4613, 0.3367], ["N", 0.0478, 0.9621, 0.9103], ["Si", 0.6538, 0.5049, 0.6181], ["N", 0.5205, 0.7937, 0.5215], ["N", 0.8561, 0.2666, 0.2437], ["Si", 0.0297, 0.0426, 0.3626], ["N", 0.6599, 0.739, 0.7275], ["Al", 0.7606, 0.8151, 0.0002], ["O", 0.8932, 0.9485, 0.6473], ["N", 0.2811, 0.3016, 0.863], ["N", 0.942, 0.5091, 0.8643], ["Si", 0.1807, 0.677, 0.0178], ["O", 0.2481, 0.1146, 0.9749], ["N", 0.049, 0.4195, 0.2602], ["Al", 0.1921, 0.1752, 0.8445], ["Al", 0.5524, 0.9422, 0.5598], ["N", 0.6775, 0.2147, 0.0835], ["Si", 0.6429, 0.0029, 0.2912], ["Si", 0.6289, 0.7508, 0.2425], ["Al", 0.4365, 0.555, 0.9724], ["N", 0.7347, 0.5304, 0.7399], ["N", 0.0079, 0.1614, 0.615], ["N", 0.9047, 0.0437, 0.4261], ["Si", 0.5595, 0.1101, 0.7337], ["Si", 0.8988, 0.0705, 0.5597], ["Si", 0.7873, 0.3196, 0.364], ["N", 0.277, 0.7903, 0.506], ["Al", 0.4022, 0.8116, 0.9598], ["Si", 0.8006, 0.1672, 0.1504], ["Al", 0.322, 0.2463, 0.0006], ["N", 0.9045, 0.1013, 0.0658], ["Al", 0.7818, 0.6064, 0.3916], ["O", 0.1451, 0.5595, 0.0852], ["O", 0.7465, 0.9075, 0.8705], ["Si", 0.9751, 0.3078, 0.5763], ["N", 0.5255, 0.0902, 0.2369], ["N", 0.792, 0.6767, 0.93], ["Al", 0.9818, 0.8163, 0.6428], ["N", 0.0472, 0.7116, 0.9298], ["N", 0.837, 0.5131, 0.0977], ["Si", 0.3593, 0.3879, 0.789], ["O", 0.2688, 0.1789, 0.5508], ["N", 0.2205, 0.3774, 0.4508], ["Al", 0.1219, 0.4117, 0.1123], ["Al", 0.1797, 0.6764, 0.5386], ["N", 0.2925, 0.9091, 0.8668], ["Si", 0.8901, 0.9769, 0.1521], ["Al", 0.5077, 0.2218, 0.3393], ["N", 0.5178, 0.5541, 0.5677], ["N", 0.0776, 0.1764, 0.3101], ["N", 0.6349, 0.3663, 0.6007], ["Si", 0.9712, 0.0903, 0.9359], ["N", 0.6666, 0.2404, 0.3947], ["N", 0.6314, 0.0114, 0.4376], ["N", 0.1461, 0.8046, 0.3129], ["N", 0.8022, 0.3567, 0.9098], ["Si", 0.9003, 0.4338, 0.9906], ["O", 0.4608, 0.1952, 0.0191], ["N", 0.6353, 0.6619, 0.3524], ["O", 0.1363, 0.6046, 0.4032], ["N", 0.246, 0.2964, 0.1344], ["N", 0.3236, 0.6754, 0.9872], ["O", 0.1091, 0.8464, 0.7106], ["Si", 0.8387, 0.4373, 0.792], ["Si", 0.3613, 0.3859, 0.1738], ["N", 0.7296, 0.6201, 0.543], ["N", 0.5701, 0.8796, 0.2533], ["Si", 0.7733, 0.6669, 0.6822], ["Si", 0.7277, 0.6008, 0.0485], ["Si", 0.9903, 0.289, 0.3102], ["O", 0.3138, 0.4762, 0.2635], ["N", 0.0465, 0.1982, 0.8793], ["O", 0.8663, 0.0994, 0.8293], ["Si", 0.2355, 0.8844, 0.4054], ["Si", 0.0217, 0.8406, 0.9925], ["O", 0.0865, 0.3758, 0.627], ["O", 0.4349, 0.0975, 0.7933], ["N", 0.906, 0.7054, 0.7224], ["N", 0.6428, 0.2051, 0.8011], ["O", 0.5545, 0.1481, 0.5949], ["N", 0.5996, 0.5612, 0.9878], ["Si", 0.6669, 0.136, 0.5001], ["N", 0.9186, 0.3177, 0.4434], ["Si", 0.5417, 0.1927, 0.1265], ["Si", 0.3909, 0.8066, 0.5931], ["N", 0.2301, 0.5633, 0.6242], ["Al", 0.9528, 0.2096, 0.7631], ["Al", 0.7826, 0.0017, 0.7491], ["O", 0.3986, 0.4322, 0.0514], ["N", 0.1476, 0.8278, 0.0738], ["Si", 0.2157, 0.4254, 0.5886], ["N", 0.874, 0.3319, 0.6909], ["N", 0.773, 0.1331, 0.6028], ["Al", 0.3792, 0.5795, 0.683], ["O", 0.3859, 0.725, 0.7027], ["Al", 0.6334, 0.6523, 0.8632], ["N", 0.3954, 0.915, 0.0859], ["Al", 0.2086, 0.1657, 0.2279], ["Si", 0.0423, 0.7094, 0.3718], ["N", 0.1453, 0.9942, 0.4492], ["N", 0.2052, 0.0544, 0.7341], ["N", 0.6245, 0.9747, 0.7109], ["O", 0.349, 0.9273, 0.326], ["O", 0.4399, 0.2993, 0.4494], ["O", 0.203, 0.018, 0.1731], ["Si", 0.6258, 0.8567, 0.8032]]}, "structure_after_r2scan": {"lattice_angstrom": [[11.307, 0.051, 0.142], [0.051, 11.854, 0.059], [0.142, 0.059, 11.895]], "sites_fractional": [["Si", 0.4429, 0.9423, 0.2165], ["Si", 0.9314, 0.6542, 0.8623], ["Si", 0.2973, 0.2609, 0.4469], ["Si", 0.1265, 0.8955, 0.202], ["N", 0.6921, 0.7186, 0.1271], ["Al", 0.1828, 0.4749, 0.338], ["N", 0.9995, 0.9598, 0.2427], ["Al", 0.1611, 0.082, 0.5813], ["N", 0.346, 0.3765, 0.6456], ["Si", 0.5841, 0.6727, 0.4955], ["O", 0.3269, 0.1907, 0.3295], ["Al", 0.6899, 0.256, 0.9332], ["O", 0.0313, 0.7457, 0.5101], ["O", 0.4879, 0.3044, 0.2079], ["Si", 0.1514, 0.9288, 0.8108], ["O", 0.0114, 0.3646, 0.0354], ["Al", 0.4829, 0.39, 0.5593], ["N", 0.4013, 0.9446, 0.6324], ["N", 0.5668, 0.8045, 0.9184], ["N", 0.9211, 0.6463, 0.3208], ["Al", 0.9119, 0.5129, 0.2324], ["Al", 0.7189, 0.2674, 0.6768], ["N", 0.8824, 0.8661, 0.0651], ["Si", 0.3461, 0.9923, 0.7544], ["N", 0.7652, 0.0388, 0.2179], ["N", 0.4174, 0.5084, 0.8163], ["Al", 0.2676, 0.9761, 0.0275], ["O", 0.7823, 0.4617, 0.3364], ["N", 0.0416, 0.9596, 0.9111], ["Si", 0.6538, 0.5068, 0.6195], ["N", 0.5261, 0.796, 0.5272], ["N", 0.8566, 0.269, 0.2453], ["Si", 0.0271, 0.0425, 0.3627], ["N", 0.6598, 0.7389, 0.7278], ["Al", 0.7438, 0.8147, 0.9973], ["O", 0.8979, 0.9512, 0.6446], ["N", 0.2851, 0.2966, 0.8621], ["N", 0.9441, 0.5104, 0.8626], ["Si", 0.1791, 0.6793, 0.0196], ["O", 0.2479, 0.1133, 0.9744], ["N", 0.0504, 0.4187, 0.2595], ["Al", 0.1962, 0.1713, 0.8433], ["Al", 0.5538, 0.9425, 0.5636], ["N", 0.6829, 0.2137, 0.0812], ["Si", 0.6423, 0.0059, 0.2972], ["Si", 0.6295, 0.7501, 0.2465], ["Al", 0.4341, 0.5519, 0.9673], ["N", 0.7341, 0.5319, 0.7401], ["N", 0.0087, 0.1622, 0.6134], ["N", 0.8978, 0.0463, 0.4273], ["Si", 0.5593, 0.1113, 0.7348], ["Si", 0.8991, 0.0731, 0.5586], ["Si", 0.7835, 0.3209, 0.3644], ["N", 0.2785, 0.7886, 0.5035], ["Al", 0.4095, 0.8103, 0.967], ["Si", 0.8052, 0.17, 0.1533], ["Al", 0.3218, 0.2443, 0.9992], ["N", 0.9088, 0.1009, 0.0669], ["Al", 0.7823, 0.6034, 0.3919], ["O", 0.1424, 0.5618, 0.0862], ["O", 0.7595, 0.9027, 0.8607], ["Si", 0.9728, 0.3065, 0.575], ["N", 0.5234, 0.0889, 0.2359], ["N", 0.7929, 0.6782, 0.9313], ["Al", 0.9859, 0.8164, 0.6415], ["N", 0.0472, 0.7145, 0.9328], ["N", 0.8367, 0.5121, 0.0955], ["Si", 0.3551, 0.3881, 0.7856], ["O", 0.2684, 0.1778, 0.5476], ["N", 0.2165, 0.3798, 0.4512], ["Al", 0.1242, 0.4137, 0.1129], ["Al", 0.1806, 0.673, 0.5327], ["N", 0.2938, 0.9078, 0.8709], ["Si", 0.8876, 0.9778, 0.1526], ["Al", 0.5007, 0.2201, 0.3377], ["N", 0.5147, 0.5569, 0.5701], ["N", 0.0792, 0.1748, 0.3121], ["N", 0.6372, 0.371, 0.5976], ["Si", 0.9696, 0.0903, 0.9348], ["N", 0.6618, 0.2398, 0.3951], ["N", 0.6242, 0.0175, 0.4409], ["N", 0.1476, 0.8055, 0.3126], ["N", 0.8025, 0.3579, 0.9098], ["Si", 0.9021, 0.4342, 0.988], ["O", 0.4624, 0.19, 0.0223], ["N", 0.6341, 0.6635, 0.357], ["O", 0.1417, 0.6054, 0.3994], ["N", 0.2476, 0.2936, 0.1343], ["N", 0.3272, 0.6764, 0.9889], ["O", 0.1122, 0.8461, 0.7128], ["Si", 0.8402, 0.4369, 0.7929], ["Si", 0.365, 0.3822, 0.1687], ["N", 0.7336, 0.6198, 0.544], ["N", 0.5764, 0.8815, 0.2573], ["Si", 0.7766, 0.6657, 0.6804], ["Si", 0.7249, 0.5997, 0.0471], ["Si", 0.992, 0.2891, 0.3116], ["O", 0.317, 0.4716, 0.2581], ["N", 0.0457, 0.1968, 0.8763], ["O", 0.8609, 0.102, 0.8309], ["Si", 0.2354, 0.8828, 0.4052], ["Si", 0.0143, 0.841, 0.9966], ["O", 0.0824, 0.3765, 0.6271], ["O", 0.4329, 0.0912, 0.797], ["N", 0.9117, 0.7036, 0.7217], ["N", 0.6372, 0.2092, 0.8009], ["O", 0.5492, 0.1525, 0.6002], ["N", 0.5977, 0.5621, 0.9815], ["Si", 0.663, 0.1394, 0.5016], ["N", 0.9167, 0.3178, 0.4439], ["Si", 0.5444, 0.1901, 0.127], ["Si", 0.3887, 0.8075, 0.5944], ["N", 0.2275, 0.5627, 0.6208], ["Al", 0.9525, 0.2094, 0.7619], ["Al", 0.7876, 0.0028, 0.7485], ["O", 0.3986, 0.4285, 0.0461], ["N", 0.1434, 0.8275, 0.0766], ["Si", 0.2134, 0.4268, 0.5873], ["N", 0.8718, 0.3312, 0.6924], ["N", 0.7704, 0.1364, 0.6029], ["Al", 0.3761, 0.5833, 0.6835], ["O", 0.3788, 0.7266, 0.7028], ["Al", 0.6412, 0.6513, 0.8614], ["N", 0.4004, 0.9133, 0.0874], ["Al", 0.2129, 0.1639, 0.2275], ["Si", 0.0433, 0.7088, 0.3695], ["N", 0.1427, 0.9915, 0.4512], ["N", 0.2031, 0.0507, 0.736], ["N", 0.6264, 0.9761, 0.7117], ["O", 0.3501, 0.9282, 0.3249], ["O", 0.4393, 0.3049, 0.4475], ["O", 0.2066, 0.0182, 0.1724], ["Si", 0.6332, 0.8572, 0.8013]]}, "run_times": ["r²SCAN and HSE06 on the channel's crystal in our DFT code (8 atoms): 8 s on 16 vCPUs (Intel Xeon).", "melt, quench and vibrations of the glass with PET-MAD, 6 runs (133 atoms): 3,503 to 4,142 s each on 4 vCPUs (AMD EPYC).", "r²SCAN relaxation of the glass in our DFT code, 5 runs (133 atoms): 135 to 203 s each on 16 vCPUs (Intel Xeon).", "levels of the glass in our DFT code, once with HSE06 and twice with dielectric-dependent PBE0, 5 runs (133 atoms): 244 to 558 s each on 16 vCPUs (Intel Xeon).", "r²SCAN relaxation of the glass in our DFT code, with no result: 449 s on 16 vCPUs (Intel Xeon).", "melt and quench of the insulator on the channel with PET-MAD, 10 runs (305 atoms): 1,590 to 4,075 s each on 16 vCPUs (AMD EPYC).", "r²SCAN relaxation of the stack in our DFT code, 10 runs (401 atoms): 188 to 336 s each on 16 vCPUs (Intel Xeon)."]}